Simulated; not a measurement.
{"formula": "V3Rh2Pt", "space_group": "P4/mmm", "property": "magnetocrystalline anisotropy and orbital moments", "method": {"name": "r²SCAN with spin–orbit coupling, in the projected form, by second variation, summed by tetrahedra", "program": "dft", "known_error": "On 20 ferromagnetic metals in our tests, given their measured structures and orders, it had the measured easy direction for 16 and the anisotropy constant within a factor of two for 10, but another order can reverse its sign. r²SCAN has no unique form for spins that can tilt. On 60 random magnets with small cells, in the DFT code but with smearing, older PAW data and coarser k-meshes, the spin–orbit part in its multicollinear form, which we trust less, differed from the projected form's by a median of 21%, and had the other sign for 6. In the projected form, second variation came within 10% of self-consistent runs for 56 of the 58 of those that had both."}, "notes": ["With so heavy an element, second variation can be a third off a self-consistent result.", "The anisotropy is for 0 K, and includes the dipolar energy. We haven't tested the orbital moments against measurements.", "The remaining notes are on the crystal's structure and ground state.", "r²SCAN can give a metal moments that are too large, or that the real one lacks, and can choose the wrong order."], "values": {"anisotropy_constant_MJ_per_m3": 0.34, "anisotropy_energy_meV_per_magnetic_atom": 0.087, "easy_axis": "c", "direction_is_clear_of_the_k_point_error": true, "orbital_moments_μB": {"spins along c": {"V1": -0.005, "V2": -0.004}, "spins along a": {"V1": -0.005, "V2": 0.002}}}, "structure": {"cell": {"a": 2.716, "c": 11.144}, "sites": [["V", "1a", 0, 0, 0], ["V", "2g", 0, 0, 0.3262], ["Rh", "2h", 0.5, 0.5, 0.1619], ["Pt", "1d", 0.5, 0.5, 0.5]], "relaxed_in": "r²SCAN", "starting_structure": "a calculated one from the Alexandria database"}, "ground_state": {"method": "r²SCAN", "program": "dft", "energy_above_hull_meV_per_atom": 45, "magnetic_order": "antiferromagnetic"}, "notes_on_the_results": {"notes": ["In the calculated order, spins are opposed in all of the V2–V2 pairs at 2.72 Å and in none at 3.84 Å. An element's sites are numbered as they come in the structure. The real crystal's pattern can be another.", "Spin–orbit coupling is added to the collinear state by second variation. In r²SCAN the spin moments within atomic spheres are V1 ±0.27, V2 ±0.82 μB.", "The easy axis is c. Spins at right angles to it, along a, cost 0.087 meV per magnetic atom more, so K = 0.340 MJ/m³, to within about 0.027 from the k-points and how they are summed.", "In meV per magnetic atom, the energy along a less that along c is made of +0.082 from spin–orbit coupling in second variation with smearing, +0.000 from removing the smearing and +0.005 from the dipolar fields between the atoms (without a sample's shape). Half the change in each element's spin–orbit energy is V +0.024, Rh +0.007, Pt +0.049. That splits what two elements cause together equally between them, and would add up to the first part if second order were exact.", "Orbital moments are means over a site's atoms, projected on orthogonalised (Löwdin) atomic orbitals, in second variation, and positive where parallel to the atom's spin.", "The dipolar part is summed over the spin density of the run without spin–orbit coupling. It leaves out each atom's field on itself, taking an atom to be all the points that lie nearest to it.", "In its projected form, r²SCAN sees the spin density only along the direction that is being tested, so a tilt of the spins away from that direction has no exchange field.", "The finest k-mesh has 2,304 points. The directions' energies are summed on it by tetrahedra, which have no smearing but converge more slowly with the k-mesh. The density, the spin and orbital moments and the elements' shares have a Gaussian smearing of 0.1 eV. The PAW data and the cutoff, of 627 eV, are the defaults of the DFT code."]}, "run_times": {"this_property": ["r²SCAN single point (12 atoms, 288 k-points, spin-polarised): 62 s on 4 vCPUs (Intel Xeon).", "NumPy and SciPy, dipolar sum over the spin density: 9 s on 4 vCPUs (Intel Xeon).", "r²SCAN single point with force-theorem magnetic anisotropy, continued from the converged state (12 atoms, 288 k-points, 2,304-point k-mesh for the non-self-consistent bands, spin-polarised): 14 min on 4 vCPUs (Intel Xeon).", "Together these used 61 vCPU-minutes."]}}